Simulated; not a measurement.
{"formula": "Cu2MgIn2S5", "space_group": "Cm", "property": "elastic stiffness", "method": {"name": "r²SCAN, from the stresses under strains of about 1% with the atoms relaxed, at 0 K", "program": "dft", "known_error": "In our tests of r²SCAN on semiconductors and insulators without moments, the bulk modulus was typically 6% from the measured one (167 crystals), and the shear modulus 4%, mostly too high (57)."}, "notes": ["The constants are the independent ones, in Voigt's notation, with x along a and y in the plane of a and b.", "The first three moduli are a polycrystal's, as Hill's means of Reuss's and Voigt's bounds, and they give the sound speeds and the Debye temperature. The hydrostatic bulk modulus is a single crystal's, in the limit of zero pressure. The minimum conductivity is Cahill's estimate of what vibrations alone would carry in the same solid fully disordered, at high temperature, and isn't the crystal's.", "An elastically stable crystal can still have unstable vibrations.", "The remaining notes are on the crystal's structure and ground state.", "r²SCAN puts Cu's and Ag's filled d levels too high, so such a compound's gap is typically 0.6 to 1.1 eV too narrow, and can close."], "structure": {"cell": {"a": 20.493, "b": 3.955, "c": 5.513, "beta": 105.53}, "sites": [["Cu", "2a", 0, 0, 0], ["Cu", "2a", 0.1956, 0, 0.1993], ["Mg", "2a", 0.4039, 0, 0.4137], ["In", "2a", 0.596, 0, 0.6058], ["In", "2a", 0.7974, 0, 0.8161], ["S", "2a", 0.0983, 0, 0.3319], ["S", "2a", 0.2946, 0, 0.5332], ["S", "2a", 0.4984, 0, 0.7833], ["S", "2a", 0.6975, 0, 0.9841], ["S", "2a", 0.904, 0, 0.1547]], "relaxed_in": "r²SCAN", "starting_structure": "a calculated one, made by putting other elements into a structure from the Materials Project or the Crystallography Open Database and relaxing it with the learned potential PET-OMat"}, "values": {"bulk_modulus_GPa": 69.6, "shear_modulus_GPa": 25.1, "young_modulus_GPa": 67.1, "poisson_ratio": 0.34, "elastically_stable": true, "elastic_constants_GPa": {"C11": 114, "C12": 38.6, "C13": 55.4, "C22": 117, "C23": 57.0, "C33": 93.8, "C44": 32.4, "C55": 32.0, "C66": 15.9, "C15": -3.4, "C25": -6.2, "C35": 10.6, "C46": -6.3}, "density_g_per_cm3": 4.18, "hydrostatic_bulk_modulus_GPa": 69.6, "bulk_modulus_bounds_GPa": [69.6, 69.6], "shear_modulus_bounds_GPa": [22.5, 27.6], "universal_anisotropy_index": 1.1, "bulk_over_shear_modulus": 2.78, "young_moduli_along_x_y_z_GPa": [78.6, 76.7, 46.5], "linear_compressibilities_along_x_y_z_per_TPa": [4.7, 4.45, 5.22], "longitudinal_sound_speed_km_per_s": 4.97, "transverse_sound_speed_km_per_s": 2.45, "mean_sound_speed_km_per_s": 2.75, "debye_temperature_K": 294, "minimum_lattice_thermal_conductivity_W_per_m_K": 0.71}, "ground_state": {"method": "r²SCAN", "program": "dft", "energy_above_hull_meV_per_atom": 23, "magnetic_order": "none"}, "run_times": {"this_property": ["r²SCAN relaxation in a fixed cell for the elastic constants, 7 runs (10 atoms, 2,475 k-points): from 4.7 min (6 steps) to 31 min (7 steps) on 16 vCPUs, summing to 84 min.", "r²SCAN relaxation in a fixed cell for the elastic constants (10 atoms, 2,475 k-points, 7 steps): 2.8 min on one H100 GPU.", "Together these used 22 vCPU-hours and 2.8 min of an H100."]}}